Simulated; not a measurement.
{"formula": "YNb6Sn6", "space_group": "P6/mmm", "property": "surface energy and work function", "of": {"face": "(0 0 0 1)", "termination": "half a plane of Sn, with Sn at 1.68 Å beneath it as cut"}, "method": {"name": "r²SCAN on a slab", "program": "dft", "known_error": "In our r²SCAN tests, work functions were 0.2 eV too low on average and up to 0.7 (37 faces of 16 crystals), and five elements' mean surface energies within 21% of measurement; compounds' are untested."}, "notes": ["The surface stress is rough: in our test on one face of a metal, it went from 0.8 to 1.9 N/m with the mesh and the thickness.", "The cut leaves half of one plane on each side, and a face that ends in a whole plane can have very different values.", "The slab is bare and stoichiometric. A learned potential (PET-OMat) chose its cut and starting positions, from which r²SCAN relaxed it. A reconstruction may have been missed, and no other thickness was tried.", "The values leave out spin–orbit coupling."], "structure": {"cell": {"a": 5.779, "c": 9.613}, "sites": [["Y", "1a", 0, 0, 0], ["Nb", "6i", 0.5, 0, 0.2496], ["Sn", "2c", "1/3", "2/3", 0], ["Sn", "2d", "1/3", "2/3", 0.5], ["Sn", "2e", 0, 0, 0.3252]], "relaxed_in": "r²SCAN", "starting_structure": "a measured one from the Crystallography Open Database", "slab": {"atoms": 52, "thickness_A": 19.2, "surface_cell": {"a": 5.78, "b": 10.01, "gamma": 90.0}}}, "values": {"surface_energy_J_per_m2": 1.46, "work_function_eV": 4.99, "tensile_surface_stress_averaged_over_directions_N_per_m": 2.7, "outer_atoms_move_out_from_slab_middle_A": {"Sn": 0.09}}, "ground_state": {"method": "r²SCAN", "program": "dft", "energy_above_hull_meV_per_atom": 0, "magnetic_order": "none"}, "notes_on_the_results": {"notes": ["The cut breaks 20.7 Nb–Sn (2.93 Å) and 6.9 Sn–Sn (3.34 to 3.36 Å) bonds per nm², for the two new faces together.", "Another cut of this face gives 1.35 J/m², as the mean of its two sides."]}, "run_times": {"this_property": ["The learned potential PET-OMat, first guess at the structure, which DFT may not use (13 atoms): 9 s on 4 vCPUs (AMD EPYC).", "The learned potential PET-OMat, screening and relaxations of candidate slabs, 3 runs (at most 112 atoms): from 59 s (1 face) to 4.1 min (12 faces) on 16 vCPUs, summing to 6.3 min.", "r²SCAN relaxation in a fixed cell, 4 runs (cell with vacuum): from 20 s (26 atoms, 49 k-points, 4 steps) to 75 s (52 atoms, 28 k-points, 5 steps) on 16 vCPUs (AMD EPYC), summing to 3.6 min.", "r²SCAN single point, 8 runs: from 10 s (13 atoms, 700 k-points) to 99 s (52 atoms, 60 k-points, cell with vacuum) on 16 vCPUs, summing to 6.7 min.", "Together these used 4.4 vCPU-hours.", "These runs were for 4 cuts of its faces together."]}}